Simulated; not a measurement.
{"formula": "In7AlSb8", "space_group": "F-43m", "property": "lattice thermal conductivity", "of": {"temperature_K": 300}, "method": {"name": "the phonons' Boltzmann equation with three-phonon, four-phonon and isotope scattering, and wave-like tunnelling between branches, on forces from r²SCAN+rVV10", "program": "The DFT code, phono3py 4.13 and FourPhonon 1.3, with our own scripts for the force constants", "known_error": "In our test of r²SCAN near 300 K on 44 crystals that are bonded in three dimensions, it lay typically 13% above single crystals' measured values and 50% above polycrystals', and one in ten was off by a factor of 2."}, "notes": ["The conductivity is the ordered model's. Scattering by disorder is left out, so the disordered alloy's may be several times lower, above all where it mixes unlike masses.", "The conductivity is a mean over directions, for the perfect lattice as it is at 0 K, whether or not that survives to this temperature.", "The force constants were fitted to the forces in 54 randomly displaced supercells, with Born charges found by perturbation theory with r²SCAN.", "The strongest bonds set the cubic forces' share, which says little of a loosely held atom.", "The carriers' medians are weighted by the heat that each mode carries, and that of the free path needn't be the product of the other two. These medians follow whichever modes still carry the heat, so more scattering can raise them.", "Branches are counted from the lowest at each wavevector.", "The phonons' mesh has 343 wavevectors, and a listed mode's share of the heat is that of all its equivalent wavevectors together. The modes nearest Γ also stand for the longer waves that the mesh misses, so their shares, and those of the lowest frequencies, depend on the mesh. The four-phonon rates are sampled at random, so the lifetime and share of a mode that is scattered mostly that way can be far off.", "Tunnelling between branches is in the conductivity, and is left out of the shares of the heat and of the medians. Tunnelling isn't calculated again for any figure in grains, with one isotope or without four-phonon scattering.", "The grains' walls are taken to scatter every phonon.", "This cell is nearly made up of copies of a smaller one, whose branches it folds together, so tunnelling's share isn't settled. In our test, on structures that a learned potential relaxed and with its forces, practically pure MgO, Si and AlN in cells of 16 to 64 atoms got 11 to 25% less conductivity than in their own cells, and up to 22% of it counted as tunnelling, against under 1%.", "Wavevectors q are in the reciprocal axes of the conventional cell.", "The values leave out spin–orbit coupling.", "The remaining notes are on the crystal's structure and ground state.", "The ground state's two gaps alone don't show whether spin–orbit coupling has inverted the bands.", "With spin–orbit coupling a gap in r²SCAN+rVV10 is usually too narrow, unless the bands are inverted, so it needn't be nearer the real one than the gap without."], "caution": "The crystal's structure or ground state is in some doubt; see the notes after the results.", "structure": {"cell": {"a": 12.947}, "sites": [["In", "4a", 0, 0, 0], ["In", "24g", 0.0008, 0.25, 0.25], ["Al", "4b", 0.5, 0.5, 0.5], ["Sb", "16e", 0.3792, 0.3792, 0.3792], ["Sb", "16e", 0.875, 0.875, 0.875]], "relaxed_in": "r²SCAN+rVV10", "starting_structure": "an ordered model of a disordered alloy, made by putting other elements into a structure from the Materials Project or the Crystallography Open Database and relaxing it with the learned potential PET-OMat"}, "values": {"conductivity_W_per_m_K": 11, "isotopically_pure_conductivity_W_per_m_K": 11, "conductivity_in_100_nm_grains_W_per_m_K": 4.0, "lattice_thermal_diffusivity_mm2_per_s": 9.5, "isochoric_heat_capacity_MJ_per_m3_K": 1.17, "heat_carriers": {"median_free_path_nm": 260, "median_speed_km_per_s": 1.9, "median_lifetime_ps": 130, "percent_of_heat_capacity_that_carries_half_the_heat": 0.87}, "frequency_below_which_heat_is_carried_cm-1": {"50%": 26, "90%": 57}, "percent_of_heat_by_frequency_cm-1": {"0 to 20": 18, "20 to 30": 36, "30 to 40": 19, "40 to 50": 14, "50 to 60": 4, "60 to 70": 2, "70 to 80": 2, "80 to 90": 0, "over 90": 5}, "percent_of_heat_by_branch": {"1": 22, "2": 22, "3": 22, "4": 3, "5": 1, "6": 1, "7 to 48": 28}, "modes_that_carry_the_most_heat": [{"branch": 3, "at": "q = (1/7, 1/7, 1/7)", "equivalent_wavevectors": 8, "frequency_cm-1": 26, "speed_km_per_s": 3.9, "lifetime_ps": 260, "percent_of_heat": 12.1}, {"branch": 3, "at": "q = (2/7, 0, 0)", "equivalent_wavevectors": 6, "frequency_cm-1": 26, "speed_km_per_s": 3.5, "lifetime_ps": 300, "percent_of_heat": 7.5}, {"branch": 11, "at": "q = (3/7, 1/7, 1/7)", "equivalent_wavevectors": 24, "frequency_cm-1": 44, "speed_km_per_s": 3.2, "lifetime_ps": 85, "percent_of_heat": 5.5}, {"branch": 2, "at": "q = (1/7, 1/7, 1/7)", "equivalent_wavevectors": 8, "frequency_cm-1": 12, "speed_km_per_s": 1.7, "lifetime_ps": 510, "percent_of_heat": 4.4}, {"branch": 1, "at": "q = (1/7, 1/7, 1/7)", "equivalent_wavevectors": 8, "frequency_cm-1": 12, "speed_km_per_s": 1.7, "lifetime_ps": 510, "percent_of_heat": 4.4}, {"branch": 1, "at": "q = (3/7, 1/7, 1/7)", "equivalent_wavevectors": 24, "frequency_cm-1": 23, "speed_km_per_s": 1.9, "lifetime_ps": 180, "percent_of_heat": 4.2}, {"branch": 2, "at": "q = (2/7, 0, 0)", "equivalent_wavevectors": 6, "frequency_cm-1": 16, "speed_km_per_s": 2.0, "lifetime_ps": 400, "percent_of_heat": 3.5}, {"branch": 1, "at": "q = (2/7, 0, 0)", "equivalent_wavevectors": 6, "frequency_cm-1": 16, "speed_km_per_s": 2.0, "lifetime_ps": 400, "percent_of_heat": 3.5}], "heat_capacity_weighted_anharmonic_linewidth_percent_of_frequency": 0.87, "cubic_forces_at_classical_thermal_displacements_percent_of_harmonic": 19, "four_phonon_percent_of_heat_carrying_phonons_scattering": 21, "tunnelling_percent_of_conductivity": null}, "ground_state": {"method": "r²SCAN+rVV10", "program": "dft", "energy_above_hull_meV_per_atom": 5, "magnetic_order": "none"}, "notes_on_the_results": {"notes": ["The conductivity would be 28% higher without four-phonon scattering, and unchanged in the relaxation-time approximation.", "Our own correction for the longest sound waves, which phono3py's mesh samples poorly, gives 16% of the conductivity.", "A separate calculation of its harmonic spectrum, by frozen waves, found no imaginary mode at its own wavevectors.", "The remaining notes are on the crystal's structure and ground state.", "In r²SCAN+rVV10, a gap as narrow as this crystal's is often half the real one, or less."]}, "run_times": {"this_property": ["Drawing of randomly displaced supercells: 1 s on 4 vCPUs (Intel Xeon).", "r²SCAN+rVV10 single point, 58 runs: from 21 s (48 atoms, 12 k-points) to 81 s (80 atoms, 12 k-points) on 16 vCPUs (AMD EPYC), summing to 48 min.", "r²SCAN DFPT permittivity and Born charges with their ground state (16 atoms, 4×4×4 k-mesh, 7×7×7 k-mesh for the density and further k-points of its own for the field's response): 4.3 min on 4 vCPUs (AMD EPYC 9R45).", "phono3py and FourPhonon, phonon Boltzmann transport with three-phonon scattering and randomly sampled four-phonon processes, after a fit of force constants to given forces (16 atoms, 343 three-phonon q-points): 50 s on 16 vCPUs (AMD EPYC).", "Together these used 13 vCPU-hours."]}}